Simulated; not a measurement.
{"formula": "Sm3TlC", "space_group": "Pm-3m", "property": "surface energy and work function", "of": {"face": "(1 1 1)", "termination": "half a plane of C, with Sm3Tl at 1.45 Å beneath it as cut"}, "method": {"name": "r²SCAN on a slab", "program": "our DFT code"}, "notes": ["The cut leaves half of one plane on each side, and a face that ends in a whole plane can have very different values.", "The cut breaks 13.6 Sm–Sm (3.56 Å), 13.6 Sm–Tl (3.56 Å) and 6.8 Sm–C (2.52 Å) bonds per nm², for the two new faces together.", "The slab is bare and stoichiometric. A learned potential (PET-OMat) chose its cut and starting positions, from which r²SCAN relaxed it.", "The values leave out spin–orbit coupling.", "The remaining notes are on the crystal's structure and ground state.", "Sm is calculated as trivalent, with its 4f electrons held in the core, so their moment and levels are left out. Its PAW file is pslibrary's, regenerated with an added f projector that was set by agreement with VASP.", "The ground state's values with spin–orbit coupling are our DFT code's without it, plus the changes that VASP finds in r²SCAN, since our DFT code can't add it with our PAW files that hold 4f electrons in the core."], "caution": "Some of these results are doubtful; see the notes after them.", "values": {"surface_energy_J_per_m2": null, "work_function_eV": null}, "structure": {"cell": {"a": 5.039}, "sites": [["Sm", "3c", 0, 0.5, 0.5], ["Tl", "1a", 0, 0, 0], ["C", "1b", 0.5, 0.5, 0.5]], "relaxed_in": "r²SCAN", "starting_structure": "a calculated one from the Materials Project", "slab": {"atoms": 50, "thickness_A": 14.5, "surface_cell": {"a": 7.13, "b": 12.34, "gamma": 90.0}}}, "ground_state": {"method": "r²SCAN", "program": "our DFT code", "energy_above_hull_meV_per_atom": 0, "magnetic_order_without_4f_moments": "none"}, "notes_on_the_results": {"notes": ["More than 3.5 Å below the face, neighbouring atoms move 0.6 Å against each other as the slab relaxes, so it may no longer be a piece of this crystal. So its figures are unreliable, and none is given as a value.", "The remaining notes are on the crystal's structure and ground state.", "The ground state's bands, in r²SCAN, touch or overlap only slightly, and that functional can close a real gap."], "on_the_method": {"known_error": "None applies, since it gives no value."}}, "run_times": {"this_property": ["The learned potential PET-OMat, first guess at the structure, which DFT may not use (5 atoms): 5 s on 4 vCPUs (AMD EPYC).", "The learned potential PET-OMat, screening and relaxations of candidate slabs, 3 runs (at most 112 atoms): from 37 s (1 face) to 2.4 min (7 faces) on 16 vCPUs, summing to 4.0 min.", "Our DFT code, r²SCAN relaxation in a fixed cell, 4 runs (cell with vacuum): from 28 s (15 atoms, 64 k-points, 4 steps) to 4.5 min (50 atoms, 18 k-points, 13 steps) on 16 vCPUs (Intel Xeon), summing to 6.8 min.", "Our DFT code, r²SCAN single point, 4 runs: from 36 s (5 atoms, 1,573 k-points) to 94 s (5 atoms, 1,672 k-points) on 4 vCPUs, summing to 4.9 min.", "Our DFT code, r²SCAN single point, 4 runs: from 37 s (10 atoms, 920 k-points) to 2.5 min (50 atoms, 40 k-points, cell with vacuum) on 16 vCPUs (Intel Xeon), summing to 5.0 min.", "Together these used 4.5 vCPU-hours.", "These runs were for 4 cuts of its faces together."]}}